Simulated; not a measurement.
{"series": "on Si(100)-(2×1), with one H on each dimer atom: LaL₃ binds at Si–H and loses L as HL", "what_changes": "the ligand L", "about": "These values are gathered from the members' own records, and the series may have further members that aren't given here. A pair of members is compared in the methods that have both. The methods disagree on it if two put it in opposite orders, each by more than any stated margin, and it's otherwise too close to tell if one is within that margin. Signs are counted likewise. A percentage is null where the mean size is within the margin. Agreement between methods doesn't show that they're right.", "quantities": [{"quantity": "the barrier from the lowest earlier minimum on the surface to the saddle, in eV", "methods_and_checks": [{"for": ["Cp"], "about": "Plane-wave PAW DFT on slabs in VASP 6.6.1, with no zero-point terms. A learned potential proposed the structures, r²SCAN+rVV10 converged them, and any other method is a single point on those. This sort of step hasn't been checked against measurements. Where 17 of our saddles' energies from the gas were set against experiments, mostly for small molecules on silicon and metals, r²SCAN+rVV10 was off by 0.38 eV on average (70% of their mean size), and too low in 16. On the same structures the error was 0.30 eV (55%) in rev-vdW-DF2, 0.28 eV (51%) in RPBE. These checks, and any counts of repeated searches, are from calculations in our DFT code, another code. On our DFT code's structures for 81 cases, VASP's barriers and energies differed from that code's by a mean 0.016 eV in r²SCAN+rVV10 (1.4% of their mean size), by 0.009 eV or less in HSE06-D3(BJ) and RPBE (under 1%), and by 0.031 eV in rev-vdW-DF2 (3%). In the 38 quickest of 64 cases that were repeated whole, r²SCAN+rVV10's values differed by a median 0.013 eV (1%). But three of those searches ended with another path or site, and had values up to fourfold, or 1.5 eV, apart. RPBE has no dispersion term, so can put a state that dispersion binds, as it does a large adsorbed molecule, far too high. The methods' agreement is therefore also counted without it. A value “on a cluster” is a hybrid's on the slab, corrected to the named method on a cluster that is cut from it, and so isn't independent of that hybrid's."}, {"for": ["iPrCp"], "about": "Plane-wave PAW DFT on slabs in VASP 6.6.1, with no zero-point terms. A learned potential proposed the structures, r²SCAN+rVV10 converged them, and any other method is a single point on those. This sort of step hasn't been checked against measurements. Where 17 of our saddles' energies from the gas were set against experiments, mostly for small molecules on silicon and metals, r²SCAN+rVV10 was off by 0.38 eV on average (70% of their mean size), and too low in 16. On the same structures the error was 0.30 eV (55%) in rev-vdW-DF2, 0.28 eV (51%) in RPBE. These checks, and any counts of repeated searches, are from calculations in our DFT code, another code. On our DFT code's structures for 81 cases, VASP's barriers and energies differed from that code's by a mean 0.016 eV in r²SCAN+rVV10 (1.4% of their mean size), by 0.009 eV or less in HSE06-D3(BJ) and RPBE (under 1%), and by 0.031 eV in rev-vdW-DF2 (3%). In the 38 quickest of 64 cases that were repeated whole, r²SCAN+rVV10's values differed by a median 0.013 eV (1%). But three of those searches ended with another path or site, and had values up to fourfold, or 1.5 eV, apart. RPBE has no dispersion term, so can put a state that dispersion binds, as it does a large adsorbed molecule, far too high. The methods' agreement is therefore also counted without it."}], "members": [{"member": "Cp", "r²SCAN+rVV10": 1.06, "HSE06-D3(BJ)": 1.1, "rev-vdW-DF2": 0.99, "RPBE": 1.22, "ωB97M-V on a cluster": 1.49}, {"member": "iPrCp", "note": "Its own record lists a doubt.", "r²SCAN+rVV10": 1.21, "HSE06-D3(BJ)": 1.2, "rev-vdW-DF2": 1.14, "RPBE": 1.82}], "agreement": {"margin": 0.03, "all methods but RPBE and ωB97M-V on a cluster": {"on_each_member's_sign": {"agree": 2, "disagree": 0}, "on_each_pair's_order": {"agree": 1, "disagree": 0}}, "all methods": {"on_each_member's_sign": {"agree": 2, "disagree": 0}, "on_each_pair's_order": {"agree": 1, "disagree": 0}}, "HSE06-D3(BJ) against r²SCAN+rVV10": {"on_each_member's_sign": {"agree": 2, "disagree": 0}, "on_each_pair's_order": {"agree": 1, "disagree": 0}, "mean_difference": 0.015, "mean_absolute_difference_as_percent_of_the_mean_size": 2.2, "mean_absolute_difference_in_changes_between_members_as_percent_of_their_mean_size": 33.3}, "rev-vdW-DF2 against r²SCAN+rVV10": {"on_each_member's_sign": {"agree": 2, "disagree": 0}, "on_each_pair's_order": {"agree": 1, "disagree": 0}, "mean_difference": -0.07, "mean_absolute_difference_as_percent_of_the_mean_size": 6.2, "mean_absolute_difference_in_changes_between_members_as_percent_of_their_mean_size": 0.0}, "RPBE against r²SCAN+rVV10": {"on_each_member's_sign": {"agree": 2, "disagree": 0}, "on_each_pair's_order": {"agree": 1, "disagree": 0}, "mean_difference": 0.385, "mean_absolute_difference_as_percent_of_the_mean_size": 33.9, "mean_absolute_difference_in_changes_between_members_as_percent_of_their_mean_size": 300.0}}}, {"quantity": "the largest rise on the whole way from the reactants to the products, any desorption included, in eV", "methods_and_checks": [{"for": ["Cp"], "about": "Plane-wave PAW DFT on slabs in VASP 6.6.1, with no zero-point terms. A learned potential proposed the structures, r²SCAN+rVV10 converged them, and any other method is a single point on those. This sort of step hasn't been checked against measurements. Where 17 of our saddles' energies from the gas were set against experiments, mostly for small molecules on silicon and metals, r²SCAN+rVV10 was off by 0.38 eV on average (70% of their mean size), and too low in 16. On the same structures the error was 0.30 eV (55%) in rev-vdW-DF2, 0.28 eV (51%) in RPBE. These checks, and any counts of repeated searches, are from calculations in our DFT code, another code. On our DFT code's structures for 81 cases, VASP's barriers and energies differed from that code's by a mean 0.016 eV in r²SCAN+rVV10 (1.4% of their mean size), by 0.009 eV or less in HSE06-D3(BJ) and RPBE (under 1%), and by 0.031 eV in rev-vdW-DF2 (3%). In the 38 quickest of 64 cases that were repeated whole, r²SCAN+rVV10's values differed by a median 0.013 eV (1%). But three of those searches ended with another path or site, and had values up to fourfold, or 1.5 eV, apart. RPBE has no dispersion term, so can put a state that dispersion binds, as it does a large adsorbed molecule, far too high. The methods' agreement is therefore also counted without it. A value “on a cluster” is a hybrid's on the slab, corrected to the named method on a cluster that is cut from it, and so isn't independent of that hybrid's."}, {"for": ["iPrCp"], "about": "Plane-wave PAW DFT on slabs in VASP 6.6.1, with no zero-point terms. A learned potential proposed the structures, r²SCAN+rVV10 converged them, and any other method is a single point on those. This sort of step hasn't been checked against measurements. Where 17 of our saddles' energies from the gas were set against experiments, mostly for small molecules on silicon and metals, r²SCAN+rVV10 was off by 0.38 eV on average (70% of their mean size), and too low in 16. On the same structures the error was 0.30 eV (55%) in rev-vdW-DF2, 0.28 eV (51%) in RPBE. These checks, and any counts of repeated searches, are from calculations in our DFT code, another code. On our DFT code's structures for 81 cases, VASP's barriers and energies differed from that code's by a mean 0.016 eV in r²SCAN+rVV10 (1.4% of their mean size), by 0.009 eV or less in HSE06-D3(BJ) and RPBE (under 1%), and by 0.031 eV in rev-vdW-DF2 (3%). In the 38 quickest of 64 cases that were repeated whole, r²SCAN+rVV10's values differed by a median 0.013 eV (1%). But three of those searches ended with another path or site, and had values up to fourfold, or 1.5 eV, apart. RPBE has no dispersion term, so can put a state that dispersion binds, as it does a large adsorbed molecule, far too high. The methods' agreement is therefore also counted without it."}], "members": [{"member": "Cp", "r²SCAN+rVV10": 1.79, "HSE06-D3(BJ)": 1.69, "rev-vdW-DF2": 1.7, "RPBE": 1.7, "ωB97M-V on a cluster": 1.88}, {"member": "iPrCp", "note": "Its own record lists a doubt.", "r²SCAN+rVV10": 1.72, "HSE06-D3(BJ)": 1.54, "rev-vdW-DF2": 1.62, "RPBE": 2.28}], "agreement": {"margin": 0.03, "all methods but RPBE and ωB97M-V on a cluster": {"on_each_member's_sign": {"agree": 2, "disagree": 0}, "on_each_pair's_order": {"agree": 1, "disagree": 0}}, "all methods": {"on_each_member's_sign": {"agree": 2, "disagree": 0}, "on_each_pair's_order": {"agree": 0, "disagree": 1}}, "HSE06-D3(BJ) against r²SCAN+rVV10": {"on_each_member's_sign": {"agree": 2, "disagree": 0}, "on_each_pair's_order": {"agree": 1, "disagree": 0}, "mean_difference": -0.14, "mean_absolute_difference_as_percent_of_the_mean_size": 8.0, "mean_absolute_difference_in_changes_between_members_as_percent_of_their_mean_size": 114.3}, "rev-vdW-DF2 against r²SCAN+rVV10": {"on_each_member's_sign": {"agree": 2, "disagree": 0}, "on_each_pair's_order": {"agree": 1, "disagree": 0}, "mean_difference": -0.095, "mean_absolute_difference_as_percent_of_the_mean_size": 5.4, "mean_absolute_difference_in_changes_between_members_as_percent_of_their_mean_size": 14.3}, "RPBE against r²SCAN+rVV10": {"on_each_member's_sign": {"agree": 2, "disagree": 0}, "on_each_pair's_order": {"agree": 0, "disagree": 1}, "mean_difference": 0.235, "mean_absolute_difference_as_percent_of_the_mean_size": 18.5, "mean_absolute_difference_in_changes_between_members_as_percent_of_their_mean_size": 928.6}}}, {"quantity": "the saddle's energy from the gas, in eV", "methods_and_checks": [{"for": ["Cp"], "about": "Plane-wave PAW DFT on slabs in VASP 6.6.1, with no zero-point terms. A learned potential proposed the structures, r²SCAN+rVV10 converged them, and any other method is a single point on those. This sort of step hasn't been checked against measurements. Where 17 of our saddles' energies from the gas were set against experiments, mostly for small molecules on silicon and metals, r²SCAN+rVV10 was off by 0.38 eV on average (70% of their mean size), and too low in 16. On the same structures the error was 0.30 eV (55%) in rev-vdW-DF2, 0.28 eV (51%) in RPBE. These checks, and any counts of repeated searches, are from calculations in our DFT code, another code. On our DFT code's structures for 81 cases, VASP's barriers and energies differed from that code's by a mean 0.016 eV in r²SCAN+rVV10 (1.4% of their mean size), by 0.009 eV or less in HSE06-D3(BJ) and RPBE (under 1%), and by 0.031 eV in rev-vdW-DF2 (3%). In the 38 quickest of 64 cases that were repeated whole, r²SCAN+rVV10's values differed by a median 0.013 eV (1%). But three of those searches ended with another path or site, and had values up to fourfold, or 1.5 eV, apart. RPBE has no dispersion term, so can put a state that dispersion binds, as it does a large adsorbed molecule, far too high. The methods' agreement is therefore also counted without it. A value “on a cluster” is a hybrid's on the slab, corrected to the named method on a cluster that is cut from it, and so isn't independent of that hybrid's."}, {"for": ["iPrCp"], "about": "Plane-wave PAW DFT on slabs in VASP 6.6.1, with no zero-point terms. A learned potential proposed the structures, r²SCAN+rVV10 converged them, and any other method is a single point on those. This sort of step hasn't been checked against measurements. Where 17 of our saddles' energies from the gas were set against experiments, mostly for small molecules on silicon and metals, r²SCAN+rVV10 was off by 0.38 eV on average (70% of their mean size), and too low in 16. On the same structures the error was 0.30 eV (55%) in rev-vdW-DF2, 0.28 eV (51%) in RPBE. These checks, and any counts of repeated searches, are from calculations in our DFT code, another code. On our DFT code's structures for 81 cases, VASP's barriers and energies differed from that code's by a mean 0.016 eV in r²SCAN+rVV10 (1.4% of their mean size), by 0.009 eV or less in HSE06-D3(BJ) and RPBE (under 1%), and by 0.031 eV in rev-vdW-DF2 (3%). In the 38 quickest of 64 cases that were repeated whole, r²SCAN+rVV10's values differed by a median 0.013 eV (1%). But three of those searches ended with another path or site, and had values up to fourfold, or 1.5 eV, apart. RPBE has no dispersion term, so can put a state that dispersion binds, as it does a large adsorbed molecule, far too high. The methods' agreement is therefore also counted without it."}], "members": [{"member": "Cp", "r²SCAN+rVV10": 0.31, "HSE06-D3(BJ)": 0.16, "rev-vdW-DF2": 0.23, "RPBE": 1.7, "ωB97M-V on a cluster": 0.58}, {"member": "iPrCp", "note": "Its own record lists a doubt.", "r²SCAN+rVV10": 0.23, "HSE06-D3(BJ)": 0.02, "rev-vdW-DF2": 0.11, "RPBE": 2.28}], "agreement": {"margin": 0.03, "all methods but RPBE and ωB97M-V on a cluster": {"on_each_member's_sign": {"agree": 1, "disagree": 0, "too_close_to_tell": 1}, "on_each_pair's_order": {"agree": 1, "disagree": 0}}, "all methods": {"on_each_member's_sign": {"agree": 1, "disagree": 0, "too_close_to_tell": 1}, "on_each_pair's_order": {"agree": 0, "disagree": 1}}, "HSE06-D3(BJ) against r²SCAN+rVV10": {"on_each_member's_sign": {"agree": 1, "disagree": 0, "too_close_to_tell": 1}, "on_each_pair's_order": {"agree": 1, "disagree": 0}, "mean_difference": -0.18, "mean_absolute_difference_as_percent_of_the_mean_size": 66.7, "mean_absolute_difference_in_changes_between_members_as_percent_of_their_mean_size": 75.0}, "rev-vdW-DF2 against r²SCAN+rVV10": {"on_each_member's_sign": {"agree": 2, "disagree": 0}, "on_each_pair's_order": {"agree": 1, "disagree": 0}, "mean_difference": -0.1, "mean_absolute_difference_as_percent_of_the_mean_size": 37.0, "mean_absolute_difference_in_changes_between_members_as_percent_of_their_mean_size": 50.0}, "RPBE against r²SCAN+rVV10": {"on_each_member's_sign": {"agree": 2, "disagree": 0}, "on_each_pair's_order": {"agree": 0, "disagree": 1}, "mean_difference": 1.72, "mean_absolute_difference_as_percent_of_the_mean_size": 637.0, "mean_absolute_difference_in_changes_between_members_as_percent_of_their_mean_size": 825.0}}}, {"quantity": "the adsorption energy, in eV", "methods_and_checks": [{"for": ["Cp"], "about": "Plane-wave PAW DFT on slabs in VASP 6.6.1, with no zero-point terms. A learned potential proposed the structures, r²SCAN+rVV10 converged them, and any other method is a single point on those. This sort of step hasn't been checked against measurements. Where 17 of our saddles' energies from the gas were set against experiments, mostly for small molecules on silicon and metals, r²SCAN+rVV10 was off by 0.38 eV on average (70% of their mean size), and too low in 16. On the same structures the error was 0.30 eV (55%) in rev-vdW-DF2, 0.28 eV (51%) in RPBE. These checks, and any counts of repeated searches, are from calculations in our DFT code, another code. On our DFT code's structures for 81 cases, VASP's barriers and energies differed from that code's by a mean 0.016 eV in r²SCAN+rVV10 (1.4% of their mean size), by 0.009 eV or less in HSE06-D3(BJ) and RPBE (under 1%), and by 0.031 eV in rev-vdW-DF2 (3%). In the 38 quickest of 64 cases that were repeated whole, r²SCAN+rVV10's values differed by a median 0.013 eV (1%). But three of those searches ended with another path or site, and had values up to fourfold, or 1.5 eV, apart. RPBE has no dispersion term, so can put a state that dispersion binds, as it does a large adsorbed molecule, far too high. The methods' agreement is therefore also counted without it. A value “on a cluster” is a hybrid's on the slab, corrected to the named method on a cluster that is cut from it, and so isn't independent of that hybrid's."}, {"for": ["iPrCp"], "about": "Plane-wave PAW DFT on slabs in VASP 6.6.1, with no zero-point terms. A learned potential proposed the structures, r²SCAN+rVV10 converged them, and any other method is a single point on those. This sort of step hasn't been checked against measurements. Where 17 of our saddles' energies from the gas were set against experiments, mostly for small molecules on silicon and metals, r²SCAN+rVV10 was off by 0.38 eV on average (70% of their mean size), and too low in 16. On the same structures the error was 0.30 eV (55%) in rev-vdW-DF2, 0.28 eV (51%) in RPBE. These checks, and any counts of repeated searches, are from calculations in our DFT code, another code. On our DFT code's structures for 81 cases, VASP's barriers and energies differed from that code's by a mean 0.016 eV in r²SCAN+rVV10 (1.4% of their mean size), by 0.009 eV or less in HSE06-D3(BJ) and RPBE (under 1%), and by 0.031 eV in rev-vdW-DF2 (3%). In the 38 quickest of 64 cases that were repeated whole, r²SCAN+rVV10's values differed by a median 0.013 eV (1%). But three of those searches ended with another path or site, and had values up to fourfold, or 1.5 eV, apart. RPBE has no dispersion term, so can put a state that dispersion binds, as it does a large adsorbed molecule, far too high. The methods' agreement is therefore also counted without it."}], "members": [{"member": "Cp", "r²SCAN+rVV10": -0.75, "HSE06-D3(BJ)": -0.94, "rev-vdW-DF2": -0.77, "RPBE": 0.48, "ωB97M-V on a cluster": -0.9}, {"member": "iPrCp", "note": "Its own record lists a doubt.", "r²SCAN+rVV10": -0.98, "HSE06-D3(BJ)": -1.18, "rev-vdW-DF2": -1.03, "RPBE": 0.46}], "agreement": {"margin": 0.03, "all methods but RPBE and ωB97M-V on a cluster": {"on_each_member's_sign": {"agree": 2, "disagree": 0}, "on_each_pair's_order": {"agree": 1, "disagree": 0}}, "all methods": {"on_each_member's_sign": {"agree": 0, "disagree": 2}, "on_each_pair's_order": {"agree": 0, "disagree": 0, "too_close_to_tell": 1}}, "HSE06-D3(BJ) against r²SCAN+rVV10": {"on_each_member's_sign": {"agree": 2, "disagree": 0}, "on_each_pair's_order": {"agree": 1, "disagree": 0}, "mean_difference": -0.195, "mean_absolute_difference_as_percent_of_the_mean_size": 22.5, "mean_absolute_difference_in_changes_between_members_as_percent_of_their_mean_size": 4.3}, "rev-vdW-DF2 against r²SCAN+rVV10": {"on_each_member's_sign": {"agree": 2, "disagree": 0}, "on_each_pair's_order": {"agree": 1, "disagree": 0}, "mean_difference": -0.035, "mean_absolute_difference_as_percent_of_the_mean_size": 4.0, "mean_absolute_difference_in_changes_between_members_as_percent_of_their_mean_size": 13.0}, "RPBE against r²SCAN+rVV10": {"on_each_member's_sign": {"agree": 0, "disagree": 2}, "on_each_pair's_order": {"agree": 0, "disagree": 0, "too_close_to_tell": 1}, "mean_difference": 1.33, "mean_absolute_difference_as_percent_of_the_mean_size": 154.3, "mean_absolute_difference_in_changes_between_members_as_percent_of_their_mean_size": 91.3}}}, {"quantity": "the reaction energy, in eV", "methods_and_checks": [{"for": ["Cp"], "about": "Plane-wave PAW DFT on slabs in VASP 6.6.1, with no zero-point terms. A learned potential proposed the structures, r²SCAN+rVV10 converged them, and any other method is a single point on those. This sort of step hasn't been checked against measurements. Where 17 of our saddles' energies from the gas were set against experiments, mostly for small molecules on silicon and metals, r²SCAN+rVV10 was off by 0.38 eV on average (70% of their mean size), and too low in 16. On the same structures the error was 0.30 eV (55%) in rev-vdW-DF2, 0.28 eV (51%) in RPBE. These checks, and any counts of repeated searches, are from calculations in our DFT code, another code. On our DFT code's structures for 81 cases, VASP's barriers and energies differed from that code's by a mean 0.016 eV in r²SCAN+rVV10 (1.4% of their mean size), by 0.009 eV or less in HSE06-D3(BJ) and RPBE (under 1%), and by 0.031 eV in rev-vdW-DF2 (3%). In the 38 quickest of 64 cases that were repeated whole, r²SCAN+rVV10's values differed by a median 0.013 eV (1%). But three of those searches ended with another path or site, and had values up to fourfold, or 1.5 eV, apart. RPBE has no dispersion term, so can put a state that dispersion binds, as it does a large adsorbed molecule, far too high. The methods' agreement is therefore also counted without it. A value “on a cluster” is a hybrid's on the slab, corrected to the named method on a cluster that is cut from it, and so isn't independent of that hybrid's."}, {"for": ["iPrCp"], "about": "Plane-wave PAW DFT on slabs in VASP 6.6.1, with no zero-point terms. A learned potential proposed the structures, r²SCAN+rVV10 converged them, and any other method is a single point on those. This sort of step hasn't been checked against measurements. Where 17 of our saddles' energies from the gas were set against experiments, mostly for small molecules on silicon and metals, r²SCAN+rVV10 was off by 0.38 eV on average (70% of their mean size), and too low in 16. On the same structures the error was 0.30 eV (55%) in rev-vdW-DF2, 0.28 eV (51%) in RPBE. These checks, and any counts of repeated searches, are from calculations in our DFT code, another code. On our DFT code's structures for 81 cases, VASP's barriers and energies differed from that code's by a mean 0.016 eV in r²SCAN+rVV10 (1.4% of their mean size), by 0.009 eV or less in HSE06-D3(BJ) and RPBE (under 1%), and by 0.031 eV in rev-vdW-DF2 (3%). In the 38 quickest of 64 cases that were repeated whole, r²SCAN+rVV10's values differed by a median 0.013 eV (1%). But three of those searches ended with another path or site, and had values up to fourfold, or 1.5 eV, apart. RPBE has no dispersion term, so can put a state that dispersion binds, as it does a large adsorbed molecule, far too high. The methods' agreement is therefore also counted without it."}], "members": [{"member": "Cp", "note": "In RPBE another of its products lies lower.", "r²SCAN+rVV10": 0.79, "HSE06-D3(BJ)": 0.45, "rev-vdW-DF2": 0.67, "RPBE": 1.32}, {"member": "iPrCp", "note": "Its own record lists a doubt. In RPBE another of its products lies lower.", "r²SCAN+rVV10": 0.63, "HSE06-D3(BJ)": 0.22, "rev-vdW-DF2": 0.48, "RPBE": 1.35}], "agreement": {"margin": 0.03, "all methods but RPBE": {"on_each_member's_sign": {"agree": 2, "disagree": 0}, "on_each_pair's_order": {"agree": 1, "disagree": 0}}, "all methods": {"on_each_member's_sign": {"agree": 2, "disagree": 0}, "on_each_pair's_order": {"agree": 0, "disagree": 0, "too_close_to_tell": 1}}, "HSE06-D3(BJ) against r²SCAN+rVV10": {"on_each_member's_sign": {"agree": 2, "disagree": 0}, "on_each_pair's_order": {"agree": 1, "disagree": 0}, "mean_difference": -0.375, "mean_absolute_difference_as_percent_of_the_mean_size": 52.8, "mean_absolute_difference_in_changes_between_members_as_percent_of_their_mean_size": 43.8}, "rev-vdW-DF2 against r²SCAN+rVV10": {"on_each_member's_sign": {"agree": 2, "disagree": 0}, "on_each_pair's_order": {"agree": 1, "disagree": 0}, "mean_difference": -0.135, "mean_absolute_difference_as_percent_of_the_mean_size": 19.0, "mean_absolute_difference_in_changes_between_members_as_percent_of_their_mean_size": 18.8}, "RPBE against r²SCAN+rVV10": {"on_each_member's_sign": {"agree": 2, "disagree": 0}, "on_each_pair's_order": {"agree": 0, "disagree": 0, "too_close_to_tell": 1}, "mean_difference": 0.625, "mean_absolute_difference_as_percent_of_the_mean_size": 88.0, "mean_absolute_difference_in_changes_between_members_as_percent_of_their_mean_size": 118.8}}}]}